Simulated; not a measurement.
{"formula": "BaIrSb2", "space_group": "R-3m", "property": "relaxed structure and formation energy", "method": {"name": "r²SCAN+rVV10", "program": "dft"}, "notes": ["A learned potential took the relaxation's first steps, and DFT finished it. No distortion of lower symmetry was looked for, except any that an order of spins or orbitals brings, so the crystal may be unstable against one.", "The values with spin–orbit coupling rest on a further run, with no atom moved. All the others leave it out.", "The hull is built from a list of measured and predicted phases of these elements, in the same method. Most of those were relaxed by a learned potential and then loosely by DFT, which in a few left the potential's cell as it was.", "In our tests the cohesive energies of 22 transition metals missed by 0.4 eV per atom on average, and a compound carries its elements' errors in proportion.", "The states at the Fermi level are averaged over about 0.1 eV.", "The formation energy is relative to bcc Ba, fcc Ir and rhombohedral Sb."], "structure": {"cell": {"a": 4.383, "c": 19.425}, "sites": [["Ba", "3a", 0, 0, 0], ["Ir", "3b", 0, 0, 0.5], ["Sb", "6c", 0, 0, 0.2179]], "relaxed_in": "r²SCAN+rVV10", "before_relaxation": {"source": "a calculated one from the Alexandria database", "space_group": "R-3m", "cell": {"a": 4.425, "c": 19.83}, "sites": [["Ba", "3a", 0, 0, 0], ["Ir", "3b", 0, 0, 0.5], ["Sb", "6c", 0, 0, 0.2176]]}}, "values": {"formation_energy_eV_per_atom": -0.697, "energy_above_hull_meV_per_atom": 90, "cohesive_energy_eV_per_atom": 4.55, "band_gap_eV": 0.0, "states_at_fermi_level_per_eV_per_atom": 0.33, "unenhanced_sommerfeld_coefficient_mJ_per_K2_per_mol_of_atoms": 0.78, "density_g_per_cm3": 8.83, "volume_Å3_per_atom": 26.93, "magnetic_order": "none", "formation_energy_with_spin_orbit_eV_per_atom": -0.688, "band_gap_with_spin_orbit_eV": 0.0, "states_at_fermi_level_with_spin_orbit_per_eV_per_atom": 0.34, "dimensions_of_bonding": 3, "is_polar": false, "nearest_neighbours_Å": {"Ir–Sb": 2.72, "Ba–Sb": 3.38}, "neighbours": {"Ba": "6 Sb at 3.38 Å [octahedron, angles 81 to 99°]", "Ir": "6 Sb at 2.72 Å", "Sb": "3 Ir at 2.72 Å, 3 Sb at 3.22 Å and 3 Ba at 3.38 Å"}, "lowest_mixture_of_other_formulas": [{"formula": "Ba5Sb4", "space_group": "Cmce", "share_of_atoms": 0.45, "formation_energy_eV_per_atom": -1.316, "structure_is_from": "the Materials Project"}, {"formula": "IrSb2", "space_group": "P2_1/c", "share_of_atoms": 0.45, "formation_energy_eV_per_atom": -0.43, "structure_is_from": "the Materials Project"}, {"formula": "Ir", "share_of_atoms": 0.1}], "energy_above_that_mixture_meV_per_atom": 89}, "notes_on_the_results": {"notes": ["The crystal lies 90 meV per atom above another structure of this formula, one from OQMD in space group Cmcm. That structure has a formation energy of −0.787 eV per atom and 27.0 Å³ per atom, and is listed with 8 atoms in its primitive cell. On its own mesh of k-points, that structure's gap is zero in r²SCAN+rVV10.", "No moments survive from a start with parallel spins."], "on_the_method": {"known_error": "On compounds with a large volume per atom in our tests, it missed measured formation enthalpies by 0.06 eV per atom and volumes by 1.7% on average. Its competing phases and elements may have used any of our builds. Put on one zero, their energies agreed within 0.13 meV per atom in nine of ten, but about one magnetic run in fifty ended in another state."}}, "run_times": {"relaxation_and_ground_state": ["The learned potential PET-MAD, first guess at the structure, which DFT may not use (4 atoms): 11 s on 4 vCPUs (AMD EPYC).", "r²SCAN+rVV10 single point, 3 runs (4 atoms): from 7 s (320 k-points, light settings) to 14 s (320 k-points, spin-polarised, light settings) on 4 vCPUs (Intel Xeon), summing to 31 s.", "r²SCAN+rVV10 relaxation (4 atoms, 392 k-points, 5 steps): 15 s on 4 vCPUs (Intel Xeon).", "r²SCAN+rVV10 relaxation (4 atoms, 2,048 k-points, 5 steps): 17 s on 16 vCPUs (Intel Xeon).", "r²SCAN+rVV10 single point with band energies (4 atoms, 500 k-points, bands at 213 k-points): 18 s on 4 vCPUs (Intel Xeon).", "r²SCAN+rVV10 single point with density of states (4 atoms, 1,323 k-points): 19 s on 4 vCPUs (Intel Xeon).", "r²SCAN+rVV10+SOC single point with density of states (4 atoms, 1,323 k-points): 50 s on 16 vCPUs (Intel Xeon).", "Together these used 24 vCPU-minutes."]}}